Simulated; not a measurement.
{"formula": "C8H4Cl2N2", "space_group": "C2/c", "property": "relaxed structure and formation energy", "method": {"name": "r²SCAN+rVV10", "program": "dft", "known_error": "On molecular and organic crystals with hydrogen in our tests, none with a Hubbard U, it put 14 formation energies 0.1 eV per atom below their measured enthalpies, and made volumes 5% too small, on average. Its competing phases and elements may have used any of our builds. Put on one zero, their energies agreed within 0.13 meV per atom in nine of ten, but about one magnetic run in fifty ended in another state."}, "notes": ["The hull is built from a list of measured and predicted phases of these elements, in the same method. Most of those were relaxed by a learned potential and then loosely by DFT, which in a few left the potential's cell as it was.", "The formation energy leaves out zero-point energy, which matters with so much hydrogen.", "The cohesive energy is relative to free atoms, and not to free molecules.", "An organic compound can lie far above the hull and still keep, since its bonds change only over high barriers.", "The groups are judged by their atoms' distances, and leave out bonds to metals.", "A label such as C1 counts that element's sites, in the structure's order.", "The formation energy is relative to graphite, H₂ molecules, N₂ molecules and Cl₂ molecules.", "Our list of phases has no other structure of this formula, so none was compared.", "In a crystal of molecules, the gap in r²SCAN+rVV10 was typically 35 to 45% narrower than by G₀W₀ in our tests."], "values": {"formation_energy_eV_per_atom": -0.002, "energy_above_hull_meV_per_atom": 291, "cohesive_energy_eV_per_atom": 5.2, "band_gap_eV": 2.7, "gap_is_direct": false, "least_direct_gap_eV": 2.78, "density_g_per_cm3": 1.76, "volume_Å3_per_atom": 11.76, "magnetic_order": "none", "covalent_groups_of_non_metals_per_formula_unit": {"C8H4Cl2N2": 1}, "dimensions_of_bonding": 0, "is_polar": false, "nearest_neighbours_Å": {"C–H": 1.08, "C–N": 1.29, "C–Cl": 1.73}, "neighbours": {"C1": "1 N at 1.36 Å and 2 C at 1.41 and 1.43 Å", "C2": "1 N at 1.29 Å, 1 C at 1.43 Å (N–C–C 122°) and 1 Cl at 1.73 Å", "C3 and C4": "1 H at 1.08 Å and 2 C at 1.37 to 1.41 Å (C–C–C 119 to 121°)", "H1 and H2": "1 C at 1.08 Å", "N": "2 C at 1.29 and 1.36 Å (118° apart)", "Cl": "1 C at 1.73 Å"}, "lowest_mixture_of_other_formulas": [{"formula": "C", "share_of_atoms": 0.479}, {"formula": "NH4Cl", "space_group": "P-43m", "share_of_atoms": 0.375, "formation_energy_eV_per_atom": -0.706, "structure_is_from": "the Materials Project"}, {"formula": "C2Cl6", "space_group": "Pnma", "share_of_atoms": 0.083, "formation_energy_eV_per_atom": -0.301, "structure_is_from": "the Materials Project"}, {"formula": "N2", "space_group": "P4_2/mnm", "share_of_atoms": 0.062, "formation_energy_eV_per_atom": -0.047, "structure_is_from": "the Materials Project"}], "energy_above_that_mixture_meV_per_atom": 291}, "measured": ["Measured at 120 K: a = 3.828 Å, b = 18.905 Å, c = 10.887 Å and β = 95.65° (Crystal Structure Report Archive 314, 2007; COD 1519831). The relaxed volume is 4.0% smaller. In the measured cell, the relaxed fractional coordinates put every atom but H within 0.07 Å of its measured place, and every H within 0.21 Å. A measured place of H is often rough, above all where it was found with X-rays, which hardly see H and put it too near the atom that it is bonded to.", "Measured: volume 12.25 Å³/atom (120 K, diffraction)."], "structure": {"cell": {"a": 3.77, "b": 18.777, "c": 10.671, "beta": 94.8}, "sites": [["C", "8f", 0.1029, 0.0111, 0.3092], ["C", "8f", 0.1023, 0.1102, 0.8093], ["C", "8f", 0.1033, 0.1386, 0.3082], ["C", "8f", 0.2053, 0.076, 0.3673], ["H", "8f", 0.1319, 0.4254, 0.544], ["H", "8f", 0.1853, 0.189, 0.3511], ["N", "8f", 0.2015, 0.0516, 0.8654], ["Cl", "8f", 0.2281, 0.1898, 0.8828]], "relaxed_in": "r²SCAN+rVV10", "before_relaxation": {"source": "a measured one from the Crystallography Open Database", "space_group": "C2/c", "cell": {"a": 3.828, "b": 18.905, "c": 10.887, "beta": 95.65}, "sites": [["C", "8f", 0.103, 0.0081, 0.3081], ["C", "8f", 0.1031, 0.1123, 0.8086], ["C", "8f", 0.1035, 0.1349, 0.3076], ["C", "8f", 0.2051, 0.0728, 0.3655], ["H", "8f", 0.1577, 0.4266, 0.5569], ["H", "8f", 0.1729, 0.1787, 0.3454], ["N", "8f", 0.2035, 0.0544, 0.8647], ["Cl", "8f", 0.2273, 0.1915, 0.8806]]}}, "notes_on_the_results": {"notes": ["DFT reaches this structure both by itself and after a learned potential has taken the relaxation's first steps. No distortion of lower symmetry was looked for, except any that an order of spins or orbitals brings, so the crystal may be unstable against one.", "The strongest bonds, judged by their lengths, form separate C₈H₄N₂Cl₂ groups, and the shortest contact between those is H–N at 2.44 Å. Between atoms other than H it is C–C at 3.33 Å.", "No moments survive from a start with parallel spins.", "The band gap is indirect, from the zone-boundary point k = (0, 1, 0) to the zone-boundary point k = (0.5, 0.5, 0). The least direct gap lies at the zone-boundary point k = (0.5, 0.5, 0). Here k is in the reciprocal axes of the conventional cell."]}, "run_times": {"relaxation_and_ground_state": ["The learned potential PET-MAD, first guess at the structure, which DFT may not use (32 atoms): 25 s on 4 vCPUs (AMD EPYC).", "r²SCAN+rVV10 single point, 2 runs (32 atoms, 24 k-points, spin-polarised): 7 to 9 s each on 16 vCPUs (AMD EPYC).", "r²SCAN+rVV10 relaxation, 5 runs (32 atoms): from 9 s (24 k-points, 3 steps) to 16 s (144 k-points, 2 steps) on 16 vCPUs (AMD EPYC), summing to 59 s.", "r²SCAN+rVV10 single point with band energies, 3 runs (32 atoms, 24 k-points): from 5 s (bands at 17 k-points) to 11 s (bands at 87 k-points) on 16 vCPUs (AMD EPYC), summing to 23 s.", "Together these used 28 vCPU-minutes."]}}